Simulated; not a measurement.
{"formula": "Cd2GeO4", "space_group": "Fddd", "property": "effective masses", "method": {"name": "r²SCAN without spin–orbit coupling or phonons, as the bare bands' conductivity masses, averaged over each edge's carriers at 300 K", "program": "The DFT code and BoltzTraP2 26.3.1", "known_error": "We have no test on bands as narrow as its holes', whose masses depend strongly on the functional, and whose real carriers often hop as small polarons, while in our tests the electrons' masses of 12 semiconductors were 8% off HSE06's."}, "notes": ["A carrier's mass is the harmonic mean over directions.", "The distance to the next band is the least at one k-point, among the states within 0.1 eV of the edge.", "Coordinates of k are in the reciprocal axes of the conventional cell.", "The remaining notes are on the crystal's structure and ground state.", "The gap of an oxide of Zn, Cd, In or tetravalent Sn in r²SCAN is often half the real one."], "values": {"electron_mass_mₑ": 0.25, "electron_masses_by_direction_mₑ": {"along c": 0.23, "along b": 0.26, "along a": 0.26}, "electron_density_of_states_mass_mₑ": 0.24, "effective_density_of_conduction_states_at_300_K_per_cm3": 3e+18, "conduction_bottom_at": "Γ", "distance_to_the_next_conduction_band_eV": 4.3, "hole_mass_mₑ": 3.2, "hole_masses_by_direction_mₑ": {"along a": 2.0, "along c": 3.0, "along b": 8.2}, "hole_density_of_states_mass_mₑ": 8.5, "effective_density_of_valence_states_at_300_K_per_cm3": 6.2e+20, "valence_top_at": "near k = (0.58, 0, 0)", "distance_to_the_next_valence_band_eV": 0.0}, "measured": ["Measured on Cd2GeO4 (amorphous): electron mass 0.33 m_e."], "structure": {"origin_choice": 2, "cell": {"a": 6.176, "b": 10.076, "c": 11.943}, "sites": [["Cd", "16f", 0.125, 0.4396, 0.125], ["Ge", "8a", 0.125, 0.125, 0.125], ["O", "32h", 0.0344, 0.2619, 0.4513]], "relaxed_in": "r²SCAN", "starting_structure": "a calculated one from the Alexandria database"}, "ground_state": {"method": "r²SCAN", "program": "dft", "energy_above_hull_meV_per_atom": 7, "magnetic_order": "none"}, "notes_on_the_results": {"notes": ["The remaining notes are on the crystal's structure and ground state.", "The crystal lies 7 meV per atom above another structure of this formula, a measured one (COD 1525661) in space group Pnma."]}, "run_times": {"this_property": ["r²SCAN single point with band energies, 3 runs (14 atoms, 48 k-points): from 4 s (bands at 9 k-points) to 8 s (bands at 64 k-points) on 4 vCPUs, summing to 18 s.", "r²SCAN single point with band energies, 4 runs (14 atoms, 48 k-points): from 15 s (bands at 320 k-points) to 25 s (bands at 263 k-points) on 16 vCPUs (Intel Xeon), summing to 74 s.", "BoltzTraP2, band interpolation and Boltzmann transport (14 atoms, 5 bands, 588 irreducible k-points): 37 s on 4 vCPUs (Intel Xeon).", "Together these used 23 vCPU-minutes."]}}